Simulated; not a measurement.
{"formula": "Ti(HPO4)2·H2O", "space_group": "P2_1/c", "property": "electric field gradients and quadrupole couplings", "method": {"name": "r²SCAN+rVV10", "program": "dft", "known_error": "In our tests on 74 crystals, 83 quadrupole couplings of various elements lay typically 10% from the measured ones, and within 25% four times in five, though small ones can be far off."}, "notes": ["The gradients are for atoms at rest. Vzz is the tensor's principal value of largest size. A coupling is the size of eQVzz/h, for the isotope's tabulated quadrupole moment Q (Stone, IAEA, INDC(NDS)-0833, 2021). A site's number counts its element's sites in the structure's order.", "Our tests had no ²H. Where water or a CH₃, NH₃ or NH₄ group turns, a measured coupling is an average, and can be far smaller.", "The remaining notes are on the crystal's structure and ground state.", "In a wide-gap oxide of Ti, V, Nb, Ta, Mo or W, the gap in r²SCAN+rVV10 is typically 0 to 15% below the measured edge of absorption, by our tests."], "caution": "Some of these results are doubtful; see the notes after them.", "values": {"sites": {"Ti": {"Vzz_1e21_V_per_m2": -0.38, "asymmetry": 0.3, "Vzz_axis": "towards a neighbouring O", "isotope": "49Ti", "quadrupole_coupling_size_MHz": 2.25, "highest_NQR_line_MHz": 0.477}, "H1": {"Vzz_1e21_V_per_m2": 2.88, "asymmetry": 0.12, "isotope": "2H", "quadrupole_coupling_size_MHz": 0.199, "highest_NQR_line_MHz": 0.155}, "H2": {"Vzz_1e21_V_per_m2": 3.72, "asymmetry": 0.12, "isotope": "2H", "quadrupole_coupling_size_MHz": 0.257, "highest_NQR_line_MHz": 0.2}, "H3": {"Vzz_1e21_V_per_m2": 3.96, "asymmetry": 0.1, "isotope": "2H", "quadrupole_coupling_size_MHz": 0.274, "highest_NQR_line_MHz": 0.212}, "H4": {"Vzz_1e21_V_per_m2": 2.85, "asymmetry": 0.12, "isotope": "2H", "quadrupole_coupling_size_MHz": 0.197, "highest_NQR_line_MHz": 0.153}, "P1": {"Vzz_1e21_V_per_m2": 1.38, "asymmetry": 0.1}, "P2": {"Vzz_1e21_V_per_m2": 0.86, "asymmetry": 0.07}, "O1": {"Vzz_1e21_V_per_m2": 9.02, "asymmetry": 0.04, "isotope": "17O", "quadrupole_coupling_size_MHz": 5.58, "highest_NQR_line_MHz": 1.67}, "O2": {"Vzz_1e21_V_per_m2": 11.6, "asymmetry": 0.92, "isotope": "17O", "quadrupole_coupling_size_MHz": 7.17, "highest_NQR_line_MHz": 1.92}, "O3": {"Vzz_1e21_V_per_m2": 9.41, "asymmetry": 0.17, "isotope": "17O", "quadrupole_coupling_size_MHz": 5.82, "highest_NQR_line_MHz": 1.74}, "O4": {"Vzz_1e21_V_per_m2": 9.13, "asymmetry": 0.15, "isotope": "17O", "quadrupole_coupling_size_MHz": 5.65, "highest_NQR_line_MHz": 1.69}, "O5": {"Vzz_1e21_V_per_m2": -13.3, "asymmetry": 0.84, "isotope": "17O", "quadrupole_coupling_size_MHz": 8.24, "highest_NQR_line_MHz": 2.24}, "O6": {"Vzz_1e21_V_per_m2": 9.26, "asymmetry": 0.14, "isotope": "17O", "quadrupole_coupling_size_MHz": 5.73, "highest_NQR_line_MHz": 1.71}, "O7": {"Vzz_1e21_V_per_m2": 9.09, "asymmetry": 0.16, "isotope": "17O", "quadrupole_coupling_size_MHz": 5.63, "highest_NQR_line_MHz": 1.68}, "O8": {"Vzz_1e21_V_per_m2": 9.17, "asymmetry": 0.21, "isotope": "17O", "quadrupole_coupling_size_MHz": 5.67, "highest_NQR_line_MHz": 1.69}, "O9": {"Vzz_1e21_V_per_m2": 12.1, "asymmetry": 0.81, "isotope": "17O", "quadrupole_coupling_size_MHz": 7.47, "highest_NQR_line_MHz": 2.04}}}, "structure": {"cell": {"a": 8.559, "b": 4.951, "c": 15.854, "beta": 110.56}, "sites": [["Ti", "4e", 0.2414, 0.2541, 0.4889], ["H", "4e", 0.1564, 0.0685, 0.737], ["H", "4e", 0.1986, 0.6028, 0.7528], ["H", "4e", 0.3082, 0.7174, 0.3311], ["H", "4e", 0.4218, 0.7378, 0.2283], ["P", "4e", 0.0011, 0.754, 0.3891], ["P", "4e", 0.4698, 0.7411, 0.102], ["O", "4e", 0.0548, 0.0392, 0.9088], ["O", "4e", 0.0944, 0.2403, 0.7155], ["O", "4e", 0.1184, 0.1547, 0.5646], ["O", "4e", 0.1524, 0.5583, 0.9128], ["O", "4e", 0.2615, 0.7285, 0.2658], ["O", "4e", 0.3198, 0.5742, 0.5598], ["O", "4e", 0.375, 0.1555, 0.9144], ["O", "4e", 0.4294, 0.0484, 0.5675], ["O", "4e", 0.4826, 0.2535, 0.7938]], "relaxed_in": "r²SCAN+rVV10", "starting_structure": "a measured one from the Crystallography Open Database"}, "ground_state": {"method": "r²SCAN+rVV10", "program": "dft", "energy_above_hull_meV_per_atom": 0, "magnetic_order": "none"}, "notes_on_the_results": {"notes": ["Where the asymmetry is near 1, Vzz's sign and axis say little."]}, "run_times": {"this_property": ["r²SCAN+rVV10 single point with electric field gradients (64 atoms, 72 k-points): 43 s on 16 vCPUs (AMD EPYC)."]}}